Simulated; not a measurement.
{"formula": "ZrCu8In3", "space_group": "R3m", "property": "optical response and colour of a metal", "method": {"name": "r²SCAN", "program": "dft", "known_error": "In our tests on 21 metals, its reflectance near 633 nm missed the measured one by 4 percentage points in the median, but by 19 to 28 in copper, TiN and AuAl₂, and in an earlier test by 38 in VN."}, "notes": ["The spectrum is that of independent particles, without local fields or spin–orbit coupling. The free electrons' damping isn't calculated, but taken as 0.1 eV. The transitions between bands are smeared by 0.1 eV, and their lifetimes, which would smooth peaks and dips, are left out.", "A reflectance is a flat surface's at normal incidence, and the colour is that of its mirror reflection in daylight. They and ε are means over polarisations. The film is free-standing and has that mean ε, and the sunlight is AM1.5G. The sphere is far smaller than the wavelength, and a value for a range is a mean over photon energy.", "r²SCAN puts the filled d bands of Cu too high, so any transitions from them begin too low, in a true metal by some tenths of an eV.", "The lowest plasmon is taken as the first energy at which ε₁ rises through zero with an ε₂ under 2, or under 5 if that zero is sharp. The strongest peak of energy loss can lie far higher. Over 8 eV ε₁ often grazes zero, so the plasmon can be many eV wide, and another zero could have counted. Its energy hasn't been tested against measurement."], "values": {"unscreened_plasma_energy_of_free_electrons_eV": 3.41, "polarisation_of_plasmon_and_onset": "none, as they are those of the mean ε", "lowest_plasmon_eV": 13.43, "interband_onset_eV": null, "reflectance_percent": {"450 nm": 59, "550 nm": 65, "633 nm": 69, "650 nm": 70}, "permittivity_at_633_nm": {"ε1": -15, "ε2": 25}, "interband_ε2": {"0.5 eV": 69, "0.75 eV": 65, "1 eV": 77, "1.25 eV": 64, "1.5 eV": 45, "2 eV": 24, "3 eV": 16, "5 eV": 7.3}, "plasmonic_quality_−ε1/ε2_at_633_nm": 0.58, "colour_CIELAB": {"L*": 85, "a*": 0, "b*": 5, "C*": 5}, "sunlight_absorbed_by_an_opaque_piece_percent": 32, "daylight_through_a_10_nm_film_percent": 19, "width_of_hyperbolic_range_eV": 0.0, "absorption_of_a_small_sphere_in_water_um2_per_um3": {"400 to 700 nm": 14, "700 to 1350 nm": 2.8}, "mean_interband_ε2_from_800_to_2500_nm": 65}, "structure": {"cell": {"a": 4.979, "c": 24.494}, "sites": [["Zr", "3a", 0, 0, 0], ["Cu", "3a", 0, 0, 0.1877], ["Cu", "3a", 0, 0, 0.6875], ["Cu", "9b", 0.1666, 0.8334, 0.271], ["Cu", "9b", 0.1668, 0.8332, 0.7709], ["In", "3a", 0, 0, 0.3754], ["In", "3a", 0, 0, 0.4996], ["In", "3a", 0, 0, 0.8757]], "relaxed_in": "r²SCAN", "starting_structure": "a calculated one from the Alexandria database"}, "ground_state": {"method": "r²SCAN", "program": "dft", "energy_above_hull_meV_per_atom": 0, "magnetic_order": "none"}, "notes_on_the_results": {"notes": ["The mean ε₁ first rises through zero at 0.34 eV, but with an ε₂ of 100 that is too damped to count as a plasmon. The lowest zero that is sharp, or has little loss, is the plasmon at 13.43 eV.", "Up to 8 eV, the mean ε₂ of the transitions between bands has a local peak of 77 at 1.0 eV. It is already over 1 at 0.3 eV, the lowest energy that is looked at, so no onset is given. A clear window, in which it stays under 1 just above the plasmon, is looked for only where the plasmon lies under 5 eV.", "At 633 nm, depending on the polarisation, it reflects 72% across c and 63% along c, a contrast of 9 points.", "The absorption of a small sphere of it in water has no strong, clear peak between 0.5 and 5 eV, but rises to 73 μm² per μm³ by 5 eV. The sphere's plasmon needs ε₁ near −3.5 and a small ε₂.", "From 0.42 eV to 0.64 eV, ε₁ is negative for one polarisation and positive for another, and that is the widest of several such stretches. But to count as hyperbolic it has to be larger in size than ε₂ in both, and no such range is 0.05 eV wide. Within that stretch it comes nearest at 0.52 eV, where ε is 29 + 66i across c and −8.8 + 94i along c."]}, "run_times": {"this_property": ["r²SCAN single point with independent-particle optics (12 atoms, 392 k-points, 161 bands, k·p interpolation between the k-points): 2.5 min on 4 vCPUs (AMD EPYC)."]}}